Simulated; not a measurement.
{"formula": "BaMgGa2", "space_group": "Pnma", "property": "relaxed structure and formation energy", "method": {"name": "r²SCAN", "program": "dft", "known_error": "On alloys and other crystals with few anions or none in our tests, it missed measured formation enthalpies by 0.05 eV per atom and volumes by 1.5% on average. Its competing phases and elements may have used any of our builds. Put on one zero, their energies agreed within 0.13 meV per atom in nine of ten, but about one magnetic run in fifty ended in another state."}, "notes": ["A learned potential took the relaxation's first steps, and DFT finished it. No distortion of lower symmetry was looked for, except any that an order of spins or orbitals brings, so the crystal may be unstable against one.", "The hull is built from a list of measured and predicted phases of these elements, in the same method. Most of those were relaxed by a learned potential and then loosely by DFT, which in a few left the potential's cell as it was.", "The states at the Fermi level are averaged over about 0.1 eV.", "A label such as Ba1 counts that element's sites, in the structure's order.", "The formation energy is relative to bcc Ba, hcp Mg and α-Ga.", "Our list of phases has no other structure of this formula, so none was compared."], "values": {"formation_energy_eV_per_atom": -0.43, "energy_above_hull_meV_per_atom": 30, "cohesive_energy_eV_per_atom": 2.79, "band_gap_eV": 0.0, "states_at_fermi_level_per_eV_per_atom": 0.56, "unenhanced_sommerfeld_coefficient_mJ_per_K2_per_mol_of_atoms": 1.31, "density_g_per_cm3": 4.59, "volume_Å3_per_atom": 27.22, "magnetic_order": "none", "dimensions_of_bonding": 3, "is_polar": false, "nearest_neighbours_Å": {"Ga–Ga": 2.53, "Mg–Ga": 2.84, "Ba–Ga": 3.5}, "neighbours": {"Ba1": "9 Ga at 3.50 to 3.61 Å and 5 Mg at 3.79 to 4.14 Å", "Ba2": "10 Ga at 3.53 to 3.65 Å and 4 Mg (1 at 3.69, 2 at 3.80 and 1 at 3.89 Å)", "Mg1": "4 Ga (2 at 2.84, 1 at 2.88 and 1 at 2.92 Å), 4 Mg (2 at 3.24 and 2 at 3.33 Å) and 4 Ba (2 at 3.79, 1 at 3.81 and 1 at 3.89 Å)", "Mg2": "5 Ga (2 at 2.84, 1 at 2.88 and 2 at 2.96 Å), 2 Mg at 3.33 Å and 5 Ba at 3.69 to 4.14 Å", "Ga1": "3 Ga (1 at 2.56 and 2 at 2.57 Å) and 6 Ba (2 at 3.55, 2 at 3.61 and 2 at 3.65 Å)", "Ga2": "2 Ga at 2.53 and 2.56 Å (126° apart), 3 Mg (2 at 2.84 and 1 at 2.88 Å) and 4 Ba (2 at 3.55 and 2 at 3.59 Å)", "Ga3": "2 Ga at 2.53 and 2.63 Å (124° apart), 2 Mg at 2.96 Å and 5 Ba (2 at 3.50, 2 at 3.54 and 1 at 3.65 Å)", "Ga4": "1 Ga at 2.63 Å, 4 Mg (2 at 2.84, 1 at 2.88 and 1 at 2.92 Å) and 4 Ba (2 at 3.53 and 2 at 3.56 Å)"}, "lowest_mixture_of_other_formulas": [{"formula": "BaMg2Ga2", "space_group": "I4/mmm", "share_of_atoms": 0.625, "formation_energy_eV_per_atom": -0.389, "structure_is_from": "OQMD"}, {"formula": "BaGa2", "space_group": "P6/mmm", "share_of_atoms": 0.375, "formation_energy_eV_per_atom": -0.577, "structure_is_from": "the Materials Project"}], "energy_above_that_mixture_meV_per_atom": 30}, "structure": {"cell": {"a": 15.669, "b": 4.563, "c": 12.185}, "sites": [["Ba", "4c", 0.0604, 0.25, 0.2459], ["Ba", "4c", 0.2988, 0.25, 0.4811], ["Mg", "4c", 0.0579, 0.25, 0.5584], ["Mg", "4c", 0.3194, 0.25, 0.1792], ["Ga", "4c", 0.0202, 0.25, 0.9591], ["Ga", "4c", 0.1112, 0.25, 0.7848], ["Ga", "4c", 0.2725, 0.25, 0.7784], ["Ga", "4c", 0.3717, 0.25, 0.9526]], "relaxed_in": "r²SCAN", "before_relaxation": {"source": "a calculated one from the Alexandria database", "space_group": "Pnma", "cell": {"a": 15.755, "b": 4.593, "c": 12.259}, "sites": [["Ba", "4c", 0.0596, 0.25, 0.2459], ["Ba", "4c", 0.2986, 0.25, 0.4794], ["Mg", "4c", 0.0577, 0.25, 0.5584], ["Mg", "4c", 0.3179, 0.25, 0.177], ["Ga", "4c", 0.0219, 0.25, 0.9601], ["Ga", "4c", 0.1115, 0.25, 0.7836], ["Ga", "4c", 0.2745, 0.25, 0.7742], ["Ga", "4c", 0.3719, 0.25, 0.952]]}}, "notes_on_the_results": {"notes": ["No moments survive from a start with parallel spins. The first, coarse run had moments, which died in the relaxation."]}, "run_times": {"relaxation_and_ground_state": ["The learned potential PET-MAD, first guess at the structure, which DFT may not use (32 atoms): 9 s on 4 vCPUs (Intel Xeon).", "r²SCAN single point (32 atoms, 12 k-points, spin-polarised): 83 s on 4 vCPUs (Intel Xeon).", "r²SCAN single point, 3 runs (32 atoms): from 19 s (48 k-points, light settings) to 38 s (96 k-points) on 16 vCPUs (Intel Xeon), summing to 94 s.", "r²SCAN relaxation (32 atoms, 48 k-points, spin-polarised, 5 steps): 1.7 min on 16 vCPUs (Intel Xeon).", "r²SCAN single point with band energies (32 atoms, 60 k-points, bands at 74 k-points): 88 s on 16 vCPUs (Intel Xeon).", "Together these used 82 vCPU-minutes."]}}